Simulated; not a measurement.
{"formula": "YNi5Zn7", "space_group": "Imm2", "property": "electric field gradients and quadrupole couplings", "method": {"name": "r²SCAN", "program": "our DFT code", "known_error": "In our tests on 74 crystals, 83 quadrupole couplings of various elements lay typically 10% from the measured ones, and within 25% four times in five, though small ones can be far off."}, "notes": ["The gradients are for atoms at rest. Vzz is the tensor's principal value of largest size. A coupling is the size of eQVzz/h, for the isotope's tabulated quadrupole moment Q (Stone, IAEA, INDC(NDS)-0833, 2021). A site's number counts its element's sites in the structure's order."], "caution": "Some of these results are doubtful; see the notes after them.", "structure": {"cell": {"a": 4.949, "b": 8.431, "c": 8.367}, "sites": [["Y", "2a", 0, 0, 0], ["Ni", "2b", 0, 0.5, 0.2906], ["Ni", "8e", 0.2488, 0.2497, 0.7671], ["Zn", "2a", 0, 0, 0.3509], ["Zn", "2a", 0, 0, 0.6646], ["Zn", "2b", 0, 0.5, 0.7427], ["Zn", "4d", 0, 0.2846, 0.5137], ["Zn", "4d", 0, 0.3474, 0.0254]], "relaxed_in": "r²SCAN", "starting_structure": "a calculated one from the Alexandria database"}, "values": {"sites": {"Y": {"Vzz_1e21_V_per_m2": 3.54, "asymmetry": 0.1}, "Ni1": {"Vzz_1e21_V_per_m2": -2.72, "asymmetry": 0.0, "isotope": "61Ni", "quadrupole_coupling_size_MHz": 10.7, "highest_NQR_line_MHz": 5.34}, "Ni2": {"Vzz_1e21_V_per_m2": -3.3, "asymmetry": 0.11, "isotope": "61Ni", "quadrupole_coupling_size_MHz": 12.9, "highest_NQR_line_MHz": 6.47}, "Zn1": {"Vzz_1e21_V_per_m2": -4.98, "asymmetry": 0.82, "Vzz_axis": "along b", "isotope": "67Zn", "quadrupole_coupling_size_MHz": 14.7, "highest_NQR_line_MHz": 4.0}, "Zn2": {"Vzz_1e21_V_per_m2": 4.74, "asymmetry": 0.9, "Vzz_axis": "along c (along its bonds to Y and Zn)", "isotope": "67Zn", "quadrupole_coupling_size_MHz": 14.0, "highest_NQR_line_MHz": 3.76}, "Zn3": {"Vzz_1e21_V_per_m2": -6.97, "asymmetry": 0.89, "Vzz_axis": "along b", "isotope": "67Zn", "quadrupole_coupling_size_MHz": 20.6, "highest_NQR_line_MHz": 5.54}, "Zn4": {"Vzz_1e21_V_per_m2": -7.3, "asymmetry": 0.52, "Vzz_axis": "along c", "isotope": "67Zn", "quadrupole_coupling_size_MHz": 21.5, "highest_NQR_line_MHz": 6.16}, "Zn5": {"Vzz_1e21_V_per_m2": -5.54, "asymmetry": 0.07, "Vzz_axis": "at 40° to its shortest bond (to Ni)", "isotope": "67Zn", "quadrupole_coupling_size_MHz": 16.4, "highest_NQR_line_MHz": 4.9}}}, "ground_state": {"method": "r²SCAN", "program": "our DFT code", "energy_above_hull_meV_per_atom": 24, "magnetic_order": "none"}, "notes_on_the_results": {"notes": ["The gradient at Ni1 and Ni2 is less sure than the known error says. In our repeats of gradients over 0.3 × 10²¹ V/m² that passed our other checks, our DFT code's and VASP's sizes differed by over a quarter at 17 of 48 sites of Ni and 12 of 44 of Ir, against 4% of all others.", "At Y, Ni1 and Ni2, a coarser mesh of k-points may change the gradient by up to a quarter, or by 0.04 × 10²¹ V/m² where it is small.", "Where the asymmetry is near 1, Vzz's sign and axis say little."]}, "run_times": {"this_property": ["Our DFT code, r²SCAN single point with electric field gradients, 2 runs (13 atoms): 25 s (500 k-points) and 53 s (1,215 k-points) on 16 vCPUs (AMD EPYC)."]}}